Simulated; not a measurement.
{"formula": "CaNiPd2Ga4", "space_group": "R-3m", "property": "orbital make-up of the electronic states", "method": {"name": "r²SCAN, with Löwdin's projections of the states", "program": "our DFT code", "known_error": "In our tests on 61 crystals, our DFT code and VASP agreed within 0.05 eV on a centre and 1 point on a share nine times in ten, but another choice of orbitals often changes a share by 10 to 60% of itself, and typically moves a centre by 0.1 eV, or by 0.3 for an early metal's d and 0.7 for a metal's p."}, "notes": ["Our DFT code projects the states on free atoms' orbitals, made orthogonal by Löwdin's method, and our own script averages over energy, so counts and shares are approximate.", "A shell's centre is the mean energy of the middle 80% of its filled states, over all its element's atoms, and its marks are the means around their 10% and 90% points. Its count includes its share of the bonds, so a formally empty shell has one too.", "Energies are from the Fermi level, and states are counted down to −12 eV, or −17 for Ga 4s and Ga 4p. A shell may have gaps between its marks, so its centre is a mean and needn't be a level. Weight in a distant band can pull a mark far out, and the centre too.", "Densities of states are of both spins, and are converged to about 5%, except beside narrow peaks and in dips. Those at the Fermi level are averaged over about 0.1 eV, so beside a steep edge they take in its tail.", "The rest of the states lies in shells that aren't named, such as most elements' outer s, or in no orbital, as between the atoms. Most metals' empty p shells aren't projected on, so their neighbours' counts and shares take in part of that weight.", "The empty d shell of Ca is projected on for the shares, and not for the counts.", "The d shell of Ca is wide enough to take in part of the neighbours' states, so its weight at the Fermi level can be too high."], "values": {"filled_shells": {"Ni 3d": {"electrons_per_atom": 8.9, "centre_eV": -2.01, "lower_mark_eV": -3.6, "upper_mark_eV": -0.9}, "Pd 4d": {"electrons_per_atom": 9.3, "centre_eV": -3.77, "lower_mark_eV": -5.6, "upper_mark_eV": -2.0}, "Ga 4s": {"electrons_per_atom": 1.2, "centre_eV": -6.71, "lower_mark_eV": -9.7, "upper_mark_eV": -1.7}, "Ga 4p": {"electrons_per_atom": 2.3, "centre_eV": -3.51, "lower_mark_eV": -8.1, "upper_mark_eV": -0.6}}, "states_at_the_fermi_level_per_eV_per_atom": 0.33, "mean_states_per_eV_per_atom_in_ranges_from_the_fermi_level": {"−1.5 to 0 eV": 0.47, "−0.3 to 0 eV": 0.34, "0 to 0.3 eV": 0.33, "0 to 1.5 eV": 0.33}, "shares_at_the_fermi_level_percent": {"Ga 4p": 43, "Ni 3d": 17, "Pd 4d": 14, "Ca 3d": 12, "Ga 4s": 8, "the rest": 6}, "states_at_the_fermi_level_per_eV_per_atom_of_its_element": {"Ca 3d": 0.31, "Ni 3d": 0.45, "Pd 4d": 0.19, "Ga 4s": 0.053, "Ga 4p": 0.29}}, "structure": {"cell": {"a": 4.189, "c": 26.84}, "sites": [["Ca", "3a", 0, 0, 0], ["Ni", "3b", 0, 0, 0.5], ["Pd", "6c", 0, 0, 0.2348], ["Ga", "6c", 0, 0, 0.1366], ["Ga", "6c", 0, 0, 0.4055]], "relaxed_in": "r²SCAN", "starting_structure": "a calculated one from the Alexandria database"}, "ground_state": {"method": "r²SCAN", "program": "our DFT code", "energy_above_hull_meV_per_atom": 99, "magnetic_order": "none"}, "notes_on_the_results": {"notes": ["Within 1.5 eV of the Fermi level the density of states, per eV and atom and averaged over about 0.1 eV, is highest (0.78) at the lower end of that range. Within 1.5 eV of the Fermi level it is lowest (0.25) at the upper end of that range."]}, "run_times": {"this_property": ["Our DFT code, r²SCAN single point with density of states, 2 runs (8 atoms, 10×10×10 k-mesh, 18×18×18 k-mesh for the density of states): 28 to 29 s each on 16 vCPUs (AMD EPYC).", "Of these, the runs added for the analysis of the shells (methods run: r²SCAN) used 7.7 vCPU-minutes.", "Of these, the runs added for the analysis of the Fermi level (methods run: r²SCAN) used 7.5 vCPU-minutes.", "A calculation may also rest on runs that weren't added for it."]}}